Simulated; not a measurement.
{"fragment": "Pt(PF3)2", "formula": "PtP2F6", "covered_by": "Si*, 16 in the cell, or 10.1 a nm²", "face": "PtSi(011)", "about": "Part of a network of reactions for the thermal atomic layer deposition of PtSi on itself. The slab was cut from the crystal at rev-vdW-DF2's lattice (a = 5.657, b = 3.626, c = 5.967 Å), and is 8.2 Å thick, with its lowest 50% of atoms held and Si outermost. In rev-vdW-DF2 it had the lowest surface energy of 37 endings of 9 low-index faces that aren't polar, each in its smallest cell, at chemical potentials midway between those of the film's equilibria with its two neighbouring solids. In rev-vdW-DF2's tests of this slab with Cl, CO and an adatom, a finer k-mesh than the energies' moved an energy of adsorption by up to 0.02 eV (1.4%), and more held layers by 0.11 eV (9.7%), where the percentages are of those energies' mean size.", "method": "Plane-wave PAW DFT in our DFT code. rev-vdW-DF2 made the structures and vibrations, from starts that learned potentials proposed, and r²SCAN+rVV10, optB88-vdW and RPBE are single points on those structures. optB88-vdW is close kin to rev-vdW-DF2, so their agreement shows little. RPBE has no dispersion, so it binds large fragments too weakly, to the slab and to each other. A star marks what is adsorbed. Energies are electronic, with no zero-point energy unless they say so. PET-MAD ran with D3 dispersion. The slab is Pt48Si48, with its lowest 48 atoms held, in a cell of 1.58 nm² by 27.5 Å, with a dipole correction. Its k-mesh is 2×2 shifted for structures and 2×2 shifted for energies, which are extrapolated from a Gaussian smearing of 0.2 eV. Each energy had a search for lower electronic states. rev-vdW-DF2's also tested for a magnet, and the other methods have spin only where it found one. In a bond or a structure the slab's atoms are marked (s) and the layer's (l), and z is from the slab's highest atom under the layer alone. Atoms count as bonded within 1.22 times the sum of their covalent radii plus 0.1 Å, and hollows of different stacking aren't told apart. Wavenumbers are with the slab held still, so by the reduced mass the stretch of a bond to one of its atoms is too low, by up to about half where that atom is much the lighter. The layer is held still too, so the stretch of a heavy atom's bond to one of its light atoms can be several times too low. The layer serves as the surface. Its atoms stay near their places in the lowest arrangement found in which all touch the slab, and none of the slab's moves by over about 1.8 Å. Each energy is taken against that layer alone. Whatever the equation names is added to the whole layer. Whether such a layer would form, or last at a process's temperature, isn't tested here.", "the_layer_alone_in_rev-vdW-DF2": {"copies_by_their_bonds": {"Si to 2 Pt and 1 Si": 7, "Si to 1 Pt and 1 Si": 6, "Si to 1 Pt": 1, "Si to 1 Pt and 2 Si": 1, "Si to 2 Pt": 1}, "contacts_of_bonding_length_between_copies": {"Si–Si": 17}}, "known_errors": ["Against 9 binding energies of H, O and small molecules on Ru, Rh and Ir, derived from measurements, the mean absolute error was 0.33 eV (29% of the mean size) in rev-vdW-DF2, 0.49 (43%) in r²SCAN+rVV10, 0.33 (29%) in optB88-vdW and 0.29 (25%) in RPBE. In rev-vdW-DF2, all of them were too strong. RPBE's error is mostly that of NH₃ and two alkanes, which it binds too weakly or not at all. In rev-vdW-DF2, 7 differences between them of over 0.2 eV (0.61 on average) were 25% off, and 100% had the right sign. So rev-vdW-DF2 missed our pass mark (0.2 eV and 25%, with differences under 50% off and 85% right in sign). Trends between faces are barely tested. No measured case had a halogen, a precursor or a large ligand, or was on Mo or a compound.", "In all 26 whole reactions that were checked against tabulated enthalpies (of metal halides, carbonyls and RuO₄), all four methods put the way from the gaseous precursor to the film too far uphill, by a mean 1.6 to 1.9 eV a molecule (47% to 57% of the mean size). Their spread doesn't show this error, and how it's shared among the steps is unknown.", "That check is of clean faces. Among spectators only two values were checked, water's binding among O on Ru and CO's barrier to burning among O on Rh (with 0.44 of a layer, against the measured 0.5), and the mean absolute error was 0.18 eV (20% of the mean size) in rev-vdW-DF2, 0.33 (37%) in r²SCAN+rVV10, 0.18 (21%) in optB88-vdW and 0.27 (30%) in RPBE. These are too few for a pass.", "A lower arrangement may exist. A fragment that is no step's reactant has seldom had such a start.", "Of 161 random states and tops on covered faces, a search twice as long from another seed found one lower by over 0.1 eV for 29 (18%), by 1.12 eV at most, and only a higher one for 25. It found one for 1 of the 2 that had none.", "In 14 random cases with no spin in the narrower cells, VASP's r²SCAN+rVV10 gave the saddles' heights over their two ends within 0.008 eV of this program's on average (1.0% of their mean size), and 0.04 eV at worst."], "search": "The learned potential PET-MAD relaxed 112 starts, and then 96 changes to the lowest. Another learned potential relaxed the lowest again, with more starts. DFT relaxed 2 of the proposed structures.", "reaction": "Pt(solid) + 6 HF(g) + 2 PH3(g) → Pt(PF3)2* + 6 H2(g)", "its_energy_eV": {"covered": {"rev-vdW-DF2": -5.5, "r²SCAN+rVV10": -6.17, "optB88-vdW": -5.83, "RPBE": -4.05, "range": "2.12 eV, 39% of their mean size (0.67 eV without RPBE)", "signs": "agree"}, "clean": {"rev-vdW-DF2": -5.26, "r²SCAN+rVV10": -6.05, "optB88-vdW": -5.54, "RPBE": -3.8}}, "rise_from_the_clean_face_eV": {"rev-vdW-DF2": -0.24, "r²SCAN+rVV10": -0.12, "optB88-vdW": -0.29, "RPBE": -0.25, "range": "0.17 eV, 76% of their mean size (0.17 eV without RPBE)", "signs": "agree"}, "in_rev-vdW-DF2": {"bonded": "Pt to 3 Si", "bonded_on_the_clean_face": "Pt to 2 Pt and 2 Si", "bonds_to_the_slab_Å": {"Pt1–Si(l)": [2.41, 2.43, 2.46]}, "own_bonds_Å": {"Pt1–P3": 2.25, "F2–P3": 1.58, "P3–F4": 1.57, "P3–F5": 1.58, "Pt1–P7": 2.27, "F6–P7": 1.58, "P7–F8": 1.58, "P7–F9": 1.59}, "bader_charge_e": -0.83, "bader_charges_e": {"Pt1": -0.96, "F2": -0.8, "P3": 2.47, "F4": -0.79, "F5": -0.8, "F6": -0.79, "P7": 2.44, "F8": -0.8, "F9": -0.8}, "work_function_eV": {"the_layer_alone": 4.59, "with_it": 4.72}, "wavenumbers_cm-1": "23 31 34 39 43 59 72 100 110 161 164 193 196 199 214 329 338 344 349 468 486 782 802 814 823 831 853", "structure_Å": "Pt1 0.00 0.00 2.66; F2 -1.00 -2.79 4.19; P3 -1.18 -1.22 4.13; F4 -1.00 -0.92 5.67; F5 -2.75 -1.18 4.08; F6 1.11 1.35 5.52; P7 1.28 1.36 3.95; F8 2.85 1.27 3.89; F9 1.17 2.93 3.72; Si(l) 0.68 -1.90 1.24; Si(l) -1.80 1.19 1.56; Si(l) 0.93 0.74 0.56"}, "run_times": ["a search for a fragment's layers with the learned potential PET-MAD (124 atoms): 2,722 s on 16 vCPUs (AMD EPYC).", "anneals by molecular dynamics, and relaxations with a learned potential, and not DFT (112 atoms): 115 s on one shared H100.", "relaxations with a learned potential, and not DFT, 2 runs (112 to 121 atoms): 2 to 14 s each on one shared H100.", "rev-vdW-DF2 relaxation of a slab in our DFT code, 7 runs (112 to 121 atoms): 131 to 1,090 s each on 16 vCPUs (AMD EPYC, Intel Xeon).", "rev-vdW-DF2 single point on a slab in our DFT code, with a search for lower electronic states, 4 runs (112 to 121 atoms): 41 to 562 s each on 16 vCPUs (AMD EPYC, Intel Xeon).", "a search for a fragment's poses with the learned potential PET-MAD (121 atoms): 1,180 s on 16 vCPUs (AMD EPYC).", "r²SCAN+rVV10 single point on a slab in our DFT code, with a search for lower electronic states, 2 runs (112 to 121 atoms): 173 to 230 s each on 16 vCPUs (AMD EPYC, Intel Xeon).", "optB88-vdW single point on a slab in our DFT code, with a search for lower electronic states, 2 runs (112 to 121 atoms): 47 to 62 s each on 16 vCPUs (AMD EPYC).", "RPBE single point on a slab in our DFT code, with a search for lower electronic states, 2 runs (112 to 121 atoms): 39 to 55 s each on 16 vCPUs (Intel Xeon).", "rev-vdW-DF2 force constants of an adsorbate by finite differences in our DFT code, 2 runs (121 atoms): 667 to 1,891 s each on 16 vCPUs (AMD EPYC, Intel Xeon)."]}